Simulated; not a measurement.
{"formula": "Ca2La2Sb2N", "space_group": "I4/mmm", "property": "electron–phonon coupling and superconductivity", "method": {"name": "An attempt at harmonic phonons and their coupling to the electrons by linear response in PBEsol, with spin–orbit coupling", "program": "dft", "known_error": "In our tests on 11 heavy superconductors it gave 0.4 to 3.4 times the measured transition temperatures, and typically 0.8 times."}, "notes": ["The second relaxation and the linear response have no dispersion forces.", "The second relaxation has no spin–orbit coupling.", "It's in PBEsol since we don't run r²SCAN's linear response with spin–orbit coupling."], "structure": {"cell": {"a": 4.782, "c": 16.461}, "sites": [["Ca", "4c", 0, 0.5, 0], ["La", "4e", 0, 0, 0.1576], ["Sb", "4e", 0, 0, 0.3615], ["N", "2a", 0, 0, 0]], "relaxed_in": "r²SCAN+rVV10", "starting_structure": "a calculated one from the Alexandria database"}, "values": {"electron_phonon_coupling_lambda": null, "superconducting_temperature_K": null}, "ground_state": {"method": "r²SCAN+rVV10", "program": "dft", "energy_above_hull_meV_per_atom": 0, "magnetic_order": "none"}, "notes_on_the_results": {"notes": ["No value is given. In PBEsol it has an imaginary harmonic phonon, of 8.9i meV at q = (0.33, 0, 1) in the reciprocal axes of the cell that is given. The crystal may distort, or be held by its atoms' own motion, or the functional may be wrong. In that phonon, N has 83% of the atoms' mean square displacement and La 12%. That displacement is 95% along c. Of the mean square motion between N and its nearest neighbours (La and Ca), 45% is along the bonds and the rest across them. For the linear response, the crystal was first relaxed again in PBEsol, where its volume is 2.4% smaller."]}, "run_times": {"this_property": ["PBEsol single point, 2 runs (7 atoms): 7 s (75 k-points) and 18 s (512 k-points) on 4 vCPUs (Intel Xeon).", "PBEsol relaxation (7 atoms, 243 k-points, 5 steps): 17 s on 4 vCPUs (Intel Xeon).", "PBEsol+SOC DFPT electron–phonon coupling with its ground state, Boltzmann resistivity and Eliashberg equations, stopped early after an imaginary phonon (7 atoms, 243 k-points, 9-point q-mesh): 7.4 min on 60 vCPUs (Intel Xeon).", "Together these used 7.4 vCPU-hours."]}}